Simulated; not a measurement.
{"formula": "Ca2ZrO4", "space_group": "Pbam", "property": "Bader charges", "method": {"name": "r²SCAN, with Bader's analysis of the density", "program": "our DFT code", "known_error": "In our tests on over 100 crystals, our DFT code's and VASP's mean charges of an element differed by 0.01 e in the median, and by about 0.3 e at most, in perchlorates, where our DFT code's match a calculation with all the electrons."}, "notes": ["A Bader charge is not an oxidation state: in a salt it's usually smaller, and in an alloy it also counts how the atoms share the space.", "Our own script averages the atoms' charges, and gives any maximum of the density on a bond between two like atoms of a non-metal or metalloid to those atoms.", "The remaining notes are on the crystal's structure and ground state.", "The gap in r²SCAN is typically 20 to 30% too narrow, by our tests."], "caution": "The crystal's structure or ground state is in some doubt; see the notes after the results.", "structure": {"cell": {"a": 5.716, "b": 9.854, "c": 3.289}, "sites": [["Ca", "4g", 0.0667, 0.3197, 0], ["Zr", "2b", 0, 0, 0.5], ["O", "4g", 0.2293, 0.0439, 0], ["O", "4h", 0.1389, 0.8055, 0.5]], "relaxed_in": "r²SCAN", "starting_structure": "a calculated one from the Open Quantum Materials Database"}, "values": {"mean_charges_e": {"Ca": 1.56, "Zr": 2.63, "O": -1.44}, "mean_basin_volumes_Å3": {"Ca": 11.7, "Zr": 10.2, "O": 14.8}}, "ground_state": {"method": "r²SCAN", "program": "our DFT code", "energy_above_hull_meV_per_atom": 0, "magnetic_order": "none"}, "notes_on_the_results": {"notes": ["The remaining notes are on the crystal's structure and ground state.", "Learned potentials relaxed some other structures of this formula and put them higher, and DFT didn't calculate them, so one may still be lower."]}, "run_times": {"this_property": ["Our DFT code, r²SCAN single point with Bader charges (14 atoms, 210 k-points): 14 s on 4 vCPUs (AMD EPYC)."]}}